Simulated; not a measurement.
{"formula": "Sc3SbTe2", "space_group": "C2/c", "property": "relaxed structure and formation energy", "method": {"name": "r²SCAN+rVV10", "program": "dft"}, "notes": ["A learned potential took the relaxation's first steps, and DFT finished it. No distortion of lower symmetry was looked for, except any that an order of spins or orbitals brings, so the crystal may be unstable against one.", "The values with spin–orbit coupling rest on a further run, with no atom moved. All the others leave it out.", "The hull is built from a list of measured and predicted phases of these elements, in the same method. Most of those were relaxed by a learned potential and then loosely by DFT, which in a few left the potential's cell as it was.", "In our tests the cohesive energies of 22 transition metals missed by 0.4 eV per atom on average, and a compound carries its elements' errors in proportion.", "The states at the Fermi level are averaged over about 0.1 eV.", "A label such as Sc1 counts that element's sites, in the structure's order.", "The formation energy is relative to hcp Sc (ferromagnetic in r²SCAN+rVV10, unlike the real metal; the moments lower that metal by about 40 meV per Sc atom), rhombohedral Sb and trigonal Te."], "structure": {"cell": {"a": 7.183, "b": 12.443, "c": 7.178, "beta": 109.53}, "sites": [["Sc", "4c", 0.25, 0.25, 0], ["Sc", "8f", 0.2347, 0.0791, 0.4975], ["Sb", "4e", 0, 0.9131, 0.25], ["Te", "4e", 0, 0.2538, 0.25], ["Te", "4e", 0, 0.5823, 0.25]], "relaxed_in": "r²SCAN+rVV10", "before_relaxation": {"source": "a calculated one from the Alexandria database", "space_group": "C2/c", "cell": {"a": 7.227, "b": 12.488, "c": 7.224, "beta": 109.56}, "sites": [["Sc", "4c", 0.25, 0.25, 0], ["Sc", "8f", 0.2352, 0.0793, 0.4974], ["Sb", "4e", 0, 0.9133, 0.25], ["Te", "4e", 0, 0.2538, 0.25], ["Te", "4e", 0, 0.5822, 0.25]]}}, "values": {"formation_energy_eV_per_atom": -1.27, "energy_above_hull_meV_per_atom": 41, "cohesive_energy_eV_per_atom": 4.68, "band_gap_eV": 0.0, "states_at_fermi_level_per_eV_per_atom": 0.56, "unenhanced_sommerfeld_coefficient_mJ_per_K2_per_mol_of_atoms": 1.32, "density_g_per_cm3": 5.62, "volume_Å3_per_atom": 25.19, "magnetic_order": "none", "formation_energy_with_spin_orbit_eV_per_atom": -1.264, "band_gap_with_spin_orbit_eV": 0.0, "states_at_fermi_level_with_spin_orbit_per_eV_per_atom": 0.56, "dimensions_of_bonding": 3, "is_polar": false, "nearest_neighbours_Å": {"Sc–Sb": 2.86, "Sc–Te": 2.93}, "neighbours": {"Sc1": "2 Sb at 2.90 Å and 4 Te (2 at 2.93 and 2 at 2.94 Å)", "Sc2": "2 Sb at 2.86 and 2.87 Å and 4 Te at 2.94 to 3.01 Å", "Sb": "6 Sc (2 at 2.86, 2 at 2.87 and 2 at 2.90 Å) [octahedron, angles 86 to 92°]", "Te1": "6 Sc (2 at 2.93, 2 at 2.95 and 2 at 2.99 Å) [TeSc₆ octahedron, angles 85 to 92°]", "Te2": "6 Sc (4 at 2.94 and 2 at 3.01 Å) [TeSc₆ octahedron, angles 87 to 94°]"}, "shortest_distances_of_other_pairs_Å": {"Sc–Sc": 3.92}, "lowest_mixture_of_other_formulas": [{"formula": "Sc2SbTe", "space_group": "P6_3/mmc", "share_of_atoms": 0.667, "formation_energy_eV_per_atom": -1.286, "structure_is_by_analogy": true}, {"formula": "ScTe", "space_group": "P6_3/mmc", "share_of_atoms": 0.333, "formation_energy_eV_per_atom": -1.363, "structure_is_from": "the Materials Project"}], "energy_above_that_mixture_meV_per_atom": 41}, "notes_on_the_results": {"notes": ["Through its 4 Te, Sc1 shares edges with 4 Sc, and corners with 12 Sc (Sc–Te–Sc 88 to 178°). Through its 4 Te, Sc2 shares edges with 5 Sc, and corners with 10 Sc (Sc–Te–Sc 85 to 179°). That count leaves out Sb.", "Another structure of this formula, one from Alexandria in space group Immm, lies 1 meV per atom above the crystal, which counts as a tie, and has nearly the same volume.", "No lower state came from starting with parallel or opposed spins."], "on_the_method": {"known_error": "On compounds with a large volume per atom in our tests, it missed measured formation enthalpies by 0.06 eV per atom and volumes by 1.7% on average. Its competing phases and elements may have used any of our builds. Put on one zero, their energies agreed within 0.13 meV per atom in nine of ten, but about one magnetic run in fifty ended in another state."}}, "run_times": {"relaxation_and_ground_state": ["The learned potential PET-MAD, first guess at the structure, which DFT may not use (12 atoms): 14 s on 4 vCPUs (AMD EPYC).", "r²SCAN+rVV10 single point, 2 runs (12 atoms): 15 s (96 k-points, light settings) and 22 s (32 k-points, spin-polarised) on 4 vCPUs (AMD EPYC).", "r²SCAN+rVV10 single point, 10 runs: from 9 s to 19 s (both of those: 12 atoms, 96 k-points, spin-polarised, light settings) on 16 vCPUs (AMD EPYC), summing to 2.2 min.", "r²SCAN+rVV10 relaxation, 2 runs (12 atoms): 17 s (5×5×5 k-mesh, 5 steps) and 20 s (288 k-points, 3 steps) on 16 vCPUs (AMD EPYC).", "r²SCAN+rVV10 single point with band energies (12 atoms, 180 k-points, bands at 241 k-points): 19 s on 16 vCPUs (AMD EPYC).", "r²SCAN+rVV10 single point with density of states (12 atoms, 4×4×4 k-mesh, 8×8×8 k-mesh for the density of states): 13 s on 16 vCPUs (AMD EPYC).", "r²SCAN+rVV10+SOC single point with density of states (12 atoms, 4×4×4 k-mesh, 8×8×8 k-mesh for the density of states): 45 s on 16 vCPUs (AMD EPYC).", "Together these used 70 vCPU-minutes."]}}